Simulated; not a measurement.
{"material": "amorphous SiO₂/largely crystalline HfO₂ with an oxide layer of 75% Dy and 25% Lu", "family": "dipole layers between amorphous silica and largely crystalline hafnia", "design": {"dopant": "Dy", "codopant": "Lu", "share": 25}, "added_cations_1e14_per_cm2": {"Dy": 5.44, "Lu": 1.81}, "method": "Learned potentials made this structure. NEP89 quenched the two films, and PET-MAD relaxed them, and then, with every mass set to 25 u, melted the middle of the stack at 5000 K, held it at 3200 K for 4.5 ps, cooled it to 1400 K in 9 ps and then to 100 K, and relaxed it. r²SCAN in our DFT code at 500 eV (PAW, Γ point, dipole correction) then relaxed it for up to 12 steps, towards 0.12 eV/Å. Atoms tagged 0 stayed where the potentials put them, and those tagged 2 moved as one body. The undoped stacks' and crystalline oxides' values were calculated beforehand in our DFT code, with the same PAW files. A threshold shift is the vacuum step of a blank, which is the same stack with a layer of HfO₂, less this stack's. The learned potential is poor for open 4f shells, so it melted Y in place of Dy, and only the DFT relaxation tells the two apart. There Dy is trivalent, with its 4f electrons held in the core, so their levels are left out of the gap.", "check_against_measurements": "This method missed its check: for six elements, differences between mean shifts were 0.32 V off, where 0.25 was allowed and predicting no change gives 0.44. That supports a large change's direction, and not its size. The other quantities are unchecked. Measured with Dy alone, in other stacks: about −0.25 V from a 1 nm cap, of which an unknown share reached the interface (Van Elshocht et al., Journal of Vacuum Science and Technology B 27, 209, 2009). No measured shift was compared for Lu.", "limits": "There is no silicon channel, gate metal or fixed charge, and the layer was put at the interface by hand. The potentials have no explicit long-range electrostatics. PET-MAD's energies favour large dipoles more than r²SCAN's do, so it probably exaggerates differences between layers. The slab's free faces can set its gap. The melt's height is fixed by an assumed volume for each oxide, which the added thickness mostly repeats.", "note": "This is one small glass. Its step scatters from glass to glass by 0.6 to 1.2 V, depending on the layer, so only the mean of many is a prediction. A state's shares are as our DFT code divides it among the atoms, and another division would give other shares.", "caution": "Some of these results are doubtful; see the notes after them.", "zero_of_the_shifts": "The blank only adds HfO₂ to HfO₂, which should shift nothing, yet its vacuum step lies 0.26 ± 0.05 V from that of the stack with no layer, for an unknown cause. So the zero of these shifts is unsure by about that much, and those from the blank were mostly more negative than the measured ones.", "threshold_shift_of_all_cells_V": {"mean": -0.38, "standard_error": 0.07, "cells": 128, "mean_from_the_stack_with_no_layer": -0.116}, "r2SCAN": {"vacuum_step_hafnia_less_silica_eV": -1.5, "slab_gap_eV": 4.18, "highest_filled_state_shares": {"O": 0.94, "Si": 0.0, "Hf": 0.04, "Lu": 0.01, "Dy": 0.01}, "lowest_empty_state_shares": {"O": 0.54, "Si": 0.01, "Hf": 0.32, "Lu": 0.01, "Dy": 0.12}, "threshold_shift_V": -0.144, "largest_force_left_eV_per_angstrom": 0.059, "dopants": {"Dy": {"effective_coordination_number": 4.93, "oxygen_bond_angstrom": 2.248, "share_of_its_oxygens_on_Si": 0.5, "share_of_its_oxygens_on_Hf": 0.46}, "Lu": {"effective_coordination_number": 4.86, "oxygen_bond_angstrom": 2.185, "share_of_its_oxygens_on_Si": 0.4, "share_of_its_oxygens_on_Hf": 0.5}}, "Si_O_Si_bridges": 42, "oxygens_on_one_Si": 12, "O_O_bonds": 0}, "structure_from_the_learned_potentials": {"cell_angstrom": [10.5, 10.5, 29.0], "elements": "O Si Si O O Si Si O O Si O O Si O O O O O Si O O O O O O O O O Si O O Si O O O Si Si O O O Si O O O Si O O Si O O Si Si Si O Si O O O O Si O O Si Si Si O Si Si O O O O O O Hf O Hf Hf O O O O Hf Hf O Hf O O O O O O Hf Hf O O Hf Hf O O Hf O O Hf Hf O O O O Hf Hf O O Hf O O Hf O O O O O Hf O O Hf O Hf O Hf O O O O Hf O O O Hf O O O O Hf O Lu O O O O O Lu Dy Dy O Dy O O O O Dy Dy Dy O", "tags": "01110100000101101000111101010101000000001111011110100011100101011101100111221122212122111222121122112212222111121121112212121211122222121122112111111111111111111111", "positions_angstrom": [[0.079, 10.281, 7.643], [1.279, 4.579, 13.86], [6.809, 2.021, 15.543], [0.6, 3.482, 9.747], [1.404, 2.57, 7.439], [6.996, 3.672, 9.036], [5.028, 10.358, 7.007], [2.867, 2.865, 5.329], [10.083, 4.404, 7.662], [9.795, 4.608, 6.051], [2.537, 8.238, 8.411], [1.238, 5.1, 12.303], [1.362, 2.436, 5.817], [9.356, 9.159, 11.856], [4.407, 9.833, 11.13], [9.0, 10.304, 5.483], [7.992, 7.209, 10.65], [5.268, 10.115, 8.586], [1.043, 3.939, 8.239], [8.203, 4.44, 5.7], [8.712, 9.196, 9.23], [6.843, 5.324, 9.135], [3.353, 6.654, 12.095], [0.707, 8.983, 10.071], [4.459, 1.349, 6.703], [1.21, 10.466, 12.259], [0.972, 0.906, 5.427], [5.641, 7.758, 9.636], [0.024, 10.211, 6.005], [8.057, 3.041, 15.957], [4.045, 9.175, 6.474], [4.299, 3.621, 10.461], [6.815, 3.069, 7.483], [0.403, 8.743, 5.484], [2.076, 5.134, 7.844], [9.358, 0.05, 8.695], [3.682, 5.298, 8.066], [0.218, 3.483, 5.29], [10.279, 6.094, 5.601], [7.656, 1.917, 5.364], [6.577, 6.535, 10.196], [1.142, 7.818, 12.391], [6.881, 5.208, 17.822], [5.953, 6.057, 11.604], [0.621, 7.326, 6.224], [3.974, 5.055, 9.654], [4.326, 4.138, 12.04], [5.432, 9.35, 10.022], [6.866, 9.661, 10.946], [2.228, 7.192, 6.013], [0.498, 9.194, 11.684], [4.264, 2.882, 6.175], [7.805, 0.562, 6.229], [8.265, 0.832, 7.774], [9.8, 2.648, 10.366], [5.763, 3.101, 9.944], [8.385, 3.267, 9.791], [6.435, 10.212, 6.224], [4.238, 3.925, 7.432], [1.772, 6.483, 11.664], [4.31, 6.599, 7.312], [1.397, 6.532, 10.1], [3.308, 7.849, 7.022], [4.657, 5.665, 12.467], [1.147, 7.795, 9.076], [9.825, 1.081, 9.85], [7.058, 3.302, 5.912], [8.258, 8.8, 10.723], [7.18, 1.597, 13.975], [5.545, 3.432, 5.295], [0.199, 7.421, 7.808], [10.025, 2.597, 11.968], [6.9, 7.198, 16.233], [6.906, 2.148, 18.074], [4.077, 3.751, 22.184], [0.195, 3.754, 23.658], [0.446, 9.035, 19.547], [8.052, 0.362, 18.142], [5.492, 5.506, 21.701], [2.962, 5.501, 21.896], [2.637, 0.25, 23.707], [10.31, 4.556, 14.576], [6.74, 2.0, 23.284], [0.292, 5.789, 19.458], [8.214, 5.502, 21.896], [6.741, 9.0, 23.284], [4.979, 9.122, 14.243], [4.336, 0.245, 20.087], [2.085, 5.708, 14.718], [7.886, 7.25, 23.708], [5.446, 3.754, 23.656], [5.49, 2.004, 21.699], [5.509, 2.038, 19.542], [1.492, 8.999, 23.286], [10.02, 3.802, 19.734], [5.41, 2.892, 15.618], [1.491, 5.5, 23.287], [4.078, 7.252, 22.185], [1.022, 8.269, 15.396], [4.304, 7.271, 20.037], [1.491, 2.001, 23.284], [0.195, 0.254, 23.658], [4.488, 9.087, 18.125], [9.328, 3.751, 22.184], [9.327, 7.253, 22.184], [0.195, 7.256, 23.66], [0.24, 2.005, 21.701], [3.965, 7.381, 16.291], [9.53, 0.216, 20.001], [0.829, 10.075, 16.306], [5.601, 5.313, 19.605], [2.964, 9.0, 21.896], [1.592, 7.292, 19.888], [8.246, 3.644, 18.228], [7.887, 0.25, 23.707], [4.397, 3.712, 20.102], [0.309, 1.744, 19.477], [4.211, 1.783, 17.967], [2.636, 7.248, 23.709], [2.963, 2.003, 21.895], [1.858, 8.954, 18.023], [8.213, 9.002, 21.896], [7.882, 7.031, 18.012], [2.637, 3.75, 23.71], [6.771, 7.094, 19.653], [9.327, 0.252, 22.183], [7.185, 8.98, 18.046], [5.783, 8.998, 19.665], [6.864, 0.477, 16.274], [4.076, 0.252, 22.183], [5.445, 0.256, 23.657], [0.242, 5.506, 21.702], [8.213, 2.002, 21.894], [5.444, 7.254, 23.66], [3.144, 7.23, 18.32], [0.242, 9.004, 21.7], [2.871, 0.005, 16.146], [9.506, 7.336, 19.78], [6.742, 5.5, 23.286], [5.492, 9.004, 21.701], [7.036, 3.795, 19.874], [6.817, 0.285, 19.742], [7.887, 3.75, 23.709], [3.058, 0.222, 18.407], [3.206, 2.479, 10.465], [5.677, 8.991, 16.239], [4.831, 5.939, 14.023], [3.811, 1.28, 13.488], [1.619, 0.183, 19.959], [9.395, 1.933, 18.063], [4.319, 5.546, 18.052], [2.215, 1.786, 12.18], [5.51, 0.16, 12.873], [5.386, 5.521, 16.11], [1.882, 3.078, 13.971], [9.405, 2.397, 14.144], [1.539, 5.914, 17.819], [1.424, 1.386, 17.792], [10.474, 0.838, 15.113], [9.43, 5.637, 17.749], [3.381, 2.002, 15.49], [0.391, 6.264, 16.021], [3.12, 7.818, 14.368], [9.838, 9.546, 17.715]]}, "structure_after_r2SCAN": {"cell_angstrom": [10.5, 10.5, 29.0], "elements": "O Si Si O O Si Si O O Si O O Si O O O O O Si O O O O O O O O O Si O O Si O O O Si Si O O O Si O O O Si O O Si O O Si Si Si O Si O O O O Si O O Si Si Si O Si Si O O O O O O Hf O Hf Hf O O O O Hf Hf O Hf O O O O O O Hf Hf O O Hf Hf O O Hf O O Hf Hf O O O O Hf Hf O O Hf O O Hf O O O O O Hf O O Hf O Hf O Hf O O O O Hf O O O Hf O O O O Hf O Lu O O O O O Lu Dy Dy O Dy O O O O Dy Dy Dy O", "tags": "01110100000101101000111101010101000000001111011110100011100101011101100111221122212122111222121122112212222111121121112212121211122222121122112111111111111111111111", "positions_angstrom": [[0.079, 10.281, 7.643], [1.074, 4.546, 13.73], [6.498, 2.104, 15.339], [0.586, 3.471, 9.737], [1.404, 2.57, 7.439], [6.965, 3.66, 9.03], [5.028, 10.358, 7.007], [2.867, 2.865, 5.329], [10.083, 4.404, 7.662], [9.795, 4.608, 6.051], [2.537, 8.238, 8.411], [1.135, 5.003, 12.156], [1.362, 2.436, 5.817], [9.296, 9.143, 11.835], [4.305, 9.77, 11.048], [9.0, 10.304, 5.483], [7.953, 7.199, 10.618], [5.268, 10.115, 8.586], [1.043, 3.939, 8.239], [8.203, 4.44, 5.7], [8.691, 9.205, 9.225], [6.817, 5.307, 9.109], [3.224, 6.63, 11.899], [0.689, 8.983, 10.066], [4.459, 1.349, 6.703], [1.202, 10.343, 12.31], [0.972, 0.906, 5.427], [5.612, 7.737, 9.568], [0.024, 10.211, 6.005], [7.745, 3.118, 15.779], [4.045, 9.175, 6.474], [4.265, 3.586, 10.441], [6.815, 3.069, 7.483], [0.403, 8.743, 5.484], [2.076, 5.134, 7.844], [9.358, 0.05, 8.695], [3.682, 5.298, 8.066], [0.218, 3.483, 5.29], [10.279, 6.094, 5.601], [7.656, 1.917, 5.364], [6.542, 6.528, 10.15], [1.0, 7.7, 12.328], [6.531, 5.214, 17.607], [5.884, 6.077, 11.549], [0.621, 7.326, 6.224], [3.961, 5.033, 9.645], [4.284, 4.134, 12.001], [5.384, 9.312, 9.989], [6.8, 9.63, 10.919], [2.228, 7.192, 6.013], [0.433, 9.133, 11.677], [4.264, 2.882, 6.175], [7.805, 0.562, 6.229], [8.265, 0.832, 7.774], [9.774, 2.646, 10.32], [5.738, 3.079, 9.937], [8.356, 3.248, 9.771], [6.435, 10.212, 6.224], [4.238, 3.925, 7.432], [1.646, 6.4, 11.552], [4.31, 6.599, 7.312], [1.277, 6.489, 10.002], [3.308, 7.849, 7.022], [4.538, 5.696, 12.337], [1.134, 7.81, 9.058], [9.838, 1.075, 9.839], [7.058, 3.302, 5.912], [8.198, 8.792, 10.7], [6.91, 1.73, 13.769], [5.545, 3.432, 5.295], [0.199, 7.421, 7.808], [9.996, 2.569, 11.916], [6.569, 7.191, 16.005], [6.552, 2.14, 17.807], [3.638, 3.751, 21.887], [-0.244, 3.754, 23.362], [0.054, 9.03, 19.26], [7.69, 0.363, 17.904], [5.054, 5.506, 21.404], [2.524, 5.501, 21.599], [2.198, 0.25, 23.41], [10.063, 4.549, 14.354], [6.302, 2.0, 22.988], [-0.092, 5.789, 19.164], [7.775, 5.501, 21.6], [6.303, 8.999, 22.988], [4.678, 9.13, 14.039], [3.928, 0.26, 19.806], [1.827, 5.713, 14.572], [7.447, 7.249, 23.411], [5.007, 3.754, 23.359], [5.051, 2.004, 21.402], [5.128, 2.042, 19.257], [1.053, 8.998, 22.989], [9.603, 3.808, 19.453], [5.126, 3.006, 15.428], [1.053, 5.5, 22.99], [3.64, 7.251, 21.889], [0.71, 8.273, 15.121], [3.886, 7.284, 19.75], [1.053, 2.0, 22.988], [-0.243, 0.254, 23.361], [4.128, 9.111, 17.857], [8.89, 3.751, 21.888], [8.889, 7.252, 21.888], [-0.244, 7.255, 23.364], [-0.198, 2.005, 21.404], [3.647, 7.402, 16.07], [9.122, 0.215, 19.697], [0.485, 10.053, 16.021], [5.21, 5.3, 19.335], [2.525, 9.0, 21.6], [1.183, 7.288, 19.614], [7.884, 3.646, 17.963], [7.448, 0.25, 23.41], [3.966, 3.704, 19.803], [-0.066, 1.753, 19.189], [3.869, 1.752, 17.656], [2.198, 7.248, 23.412], [2.524, 2.002, 21.598], [1.494, 8.952, 17.759], [7.774, 9.001, 21.599], [7.524, 7.035, 17.79], [2.199, 3.75, 23.413], [6.36, 7.1, 19.395], [8.888, 0.252, 21.886], [6.844, 8.988, 17.808], [5.4, 9.001, 19.394], [6.503, 0.519, 15.984], [3.638, 0.252, 21.887], [5.006, 0.255, 23.36], [-0.196, 5.505, 21.405], [7.775, 2.002, 21.598], [5.006, 7.254, 23.363], [2.767, 7.22, 18.03], [-0.197, 9.004, 21.404], [2.509, 0.0, 15.905], [9.099, 7.332, 19.49], [6.303, 5.5, 22.989], [5.053, 9.004, 21.405], [6.613, 3.765, 19.611], [6.416, 0.296, 19.479], [7.449, 3.75, 23.412], [2.674, 0.213, 18.142], [3.173, 2.445, 10.432], [5.351, 8.971, 16.01], [4.604, 6.059, 13.873], [3.622, 1.317, 13.384], [1.212, 0.173, 19.68], [9.033, 1.926, 17.788], [3.938, 5.533, 17.788], [2.02, 1.784, 12.091], [5.298, 0.198, 12.77], [5.066, 5.5, 15.9], [1.684, 3.064, 13.905], [9.103, 2.443, 13.98], [1.174, 5.903, 17.538], [1.088, 1.445, 17.54], [10.074, 0.82, 14.883], [9.078, 5.653, 17.468], [3.12, 2.02, 15.385], [0.038, 6.297, 15.745], [2.846, 7.842, 14.135], [9.488, 9.531, 17.431]]}, "notes_on_the_results": {"known_limit": "Where our DFT code holds a lanthanide's 4f shell in the core, it uses pslibrary's PAW files with an added f projector. That projector was set by agreement with VASP, so a repeat in VASP isn't wholly independent. "}, "run_times": ["melt and quench of 2 cells with the learned potential PET-MAD, 64 runs (164 atoms): 1,991 to 6,834 s each on 4 vCPUs (AMD EPYC, Intel Xeon).", "r²SCAN relaxation in our DFT code, 128 runs (164 atoms): 151 to 884 s each on 16 vCPUs (AMD EPYC, Intel Xeon).", "HSE06 single point in our DFT code, 4 runs (164 atoms): 485 to 964 s each on 16 vCPUs (AMD EPYC, Intel Xeon)."]}